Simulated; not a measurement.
{"formula": "LaScGe", "space_group": "P4/nmm", "property": "orbital make-up of the electronic states", "method": {"name": "r²SCAN, with Löwdin's projections of the states", "program": "our DFT code", "known_error": "In our tests on 61 crystals, our DFT code and VASP agreed within 0.05 eV on a centre and 1 point on a share nine times in ten, but another choice of orbitals often changes a share by 10 to 60% of itself, and typically moves a centre by 0.1 eV, or by 0.3 for an early metal's d and 0.7 for a metal's p."}, "notes": ["Our DFT code projects the states on free atoms' orbitals, made orthogonal by Löwdin's method, and our own script averages over energy, so counts and shares are approximate.", "A shell's centre is the mean energy of the middle 80% of its filled states, over all its element's atoms, and its marks are the means around their 10% and 90% points. Its count includes its share of the bonds, so a formally empty shell has one too.", "Energies are from the Fermi level, and states are counted down to −12 eV, or −17 for La 5d, Sc 3d, Ge 4s and Ge 4p. A shell may have gaps between its marks, so its centre is a mean and needn't be a level. Weight in a distant band can pull a mark far out, and the centre too.", "Densities of states are of both spins, and are converged to about 5%, except beside narrow peaks and in dips. Those at the Fermi level are averaged over about 0.1 eV, so beside a steep edge they take in its tail.", "The rest of the states lies in shells that aren't named, such as most elements' outer s, or in no orbital, as between the atoms. Most metals' empty p shells aren't projected on, so their neighbours' counts and shares take in part of that weight.", "The d shells of La and Sc are wide enough to take in part of the neighbours' states, so their weight in the filled states and at the Fermi level can be too high.", "The f shell of La is empty in the free atom, so its count is mixed in from other states, and its weight in the filled states and at the Fermi level depends much on the projection.", "The remaining notes are on the crystal's structure and ground state.", "r²SCAN can give a metal moments that are too large, or that the real one lacks, and can choose the wrong order."], "caution": "The crystal's structure or ground state is in some doubt; see the notes after the results.", "values": {"filled_shells": {"La 5d": {"electrons_per_atom": 2.2, "centre_eV": -1.8, "lower_mark_eV": -5.5, "upper_mark_eV": -0.5}, "La 4f": {"electrons_per_atom": 0.1, "centre_eV": -1.47, "lower_mark_eV": -3.8, "upper_mark_eV": -0.3}, "Sc 3d": {"electrons_per_atom": 1.8, "centre_eV": -1.66, "lower_mark_eV": -4.7, "upper_mark_eV": -0.4}, "Ge 4s": {"electrons_per_atom": 1.4, "centre_eV": -8.42, "lower_mark_eV": -8.8, "upper_mark_eV": -7.5}, "Ge 4p": {"electrons_per_atom": 3.2, "centre_eV": -2.22, "lower_mark_eV": -3.4, "upper_mark_eV": -1.3}}, "states_at_the_fermi_level_per_eV_per_atom": 0.59, "mean_states_per_eV_per_atom_in_ranges_from_the_fermi_level": {"−1.5 to 0 eV": 0.51, "−0.3 to 0 eV": 0.35, "0 to 0.3 eV": 1.13, "0 to 1.5 eV": 1.19}, "shares_at_the_fermi_level_percent": {"Sc 3d": 49, "La 5d": 33, "Ge 4p": 5, "La 4f": 4, "Ge 4s": 1, "the rest": 7}, "states_at_the_fermi_level_per_eV_per_atom_of_its_element": {"La 5d": 0.59, "La 4f": 0.076, "Sc 3d": 0.88, "Ge 4s": 0.012, "Ge 4p": 0.098}}, "structure": {"origin_choice": 2, "cell": {"a": 4.399, "c": 8.054}, "sites": [["La", "2c", 0.25, 0.25, 0.3582], ["Sc", "2a", 0.75, 0.25, 0], ["Ge", "2c", 0.25, 0.25, 0.7698]], "relaxed_in": "r²SCAN", "starting_structure": "a calculated one from the Alexandria database"}, "ground_state": {"method": "r²SCAN", "program": "our DFT code", "energy_above_hull_meV_per_atom": 9, "magnetic_order": "ferromagnetic"}, "notes_on_the_results": {"notes": ["Within 1.5 eV of the Fermi level the density of states, per eV and atom and averaged over about 0.1 eV, is highest (1.80) at the upper end of that range. Within 1.5 eV of the Fermi level it is lowest (0.23) at −0.35 eV.", "The remaining notes are on the crystal's structure and ground state.", "The crystal lies 9 meV per atom above another structure of this formula, one from the Materials Project in space group I4/mmm."]}, "run_times": {"this_property": ["Our DFT code, r²SCAN single point with density of states (6 atoms, 320 k-points, 1,800-point k-mesh for the density of states, spin-polarised): 27 s on 16 vCPUs (AMD EPYC)."]}}